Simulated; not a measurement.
{"material": "amorphous Sr₀.₆Si₀.₄O₁.₄ on 4H-SiC", "family": "amorphous insulators on GaN and silicon carbide", "design": {"channel": "4H-SiC", "host": "Sr", "guest": "Si", "share": 0.4, "nitrogen": 0}, "what": "one periodic stack of amorphous Sr₀.₆Si₀.₄O₁.₄ and 4H-SiC(0001), with two interfaces", "formula": "Sr25C120H24O71Si137", "method": "Quenched from the melt with the learned potential PET-MAD, and partly relaxed in r²SCAN with the channel's inner planes held. The barriers use this stack's line-up, HSE06 edges for the channel, and dielectric-dependent PBE0 edges for the vibrating glass. The channel is two mirrored halves, whose backs are capped with hydrogen and face each other across a gap.", "check_against_measurements": {"summary": "Barriers for holes were compared with 18 photoemission values from three groups, mostly of simple oxides on GaN. A change of insulator within one group's values was 0.63 eV off, against 1.03 eV for predicting no change, but among the metal oxides alone it was hardly better than predicting no change. Barriers for electrons failed the same check (1.6 eV off, no better than no change), and oxynitrides, the interface's own dipole and the other properties are unchecked.", "properties": {"barrier for holes": {"bar": "missed, with an error in a change of 0.63 eV, where 0.5 was allowed and predicting no change gives 1.03", "least_change_taken_as_resolved": "0.65 eV"}}, "failed": {"barrier for electrons": "an error in a change of 1.63 eV, against a bar of 0.50 and 1.60 for predicting no change"}}, "known_limit": "Against 12 measured cases on GaN and SiC, ten of this method's conduction edges were within about 0.8 eV, as often high as low. MgO's was about 3 eV too low, and that of an oxide of Al and Ti 1.5 eV too high. So a change in the barrier for electrons between insulators was no better than predicting none.", "caveats": ["By our own rule, a cell is partly crystallised if its cations' strongest Bragg peak is over half a perfect crystal's. Glassy ones have 0.15 to 0.4 of it, and some lie between.", "The hybrid's gaps of these glasses can miss those of real films by about 2 eV either way. Silica's is 9.9 eV against a measured 8.9 (Afanas'ev and Stesmans, 2000), and MgO's barriers on GaN are 2.3 eV for holes and 0.1 for electrons, against a measured 1.2 and 2.8 (Supardan and colleagues, 2019)."], "quench_ps": 13.8, "partly_crystallised": false, "strongest_bragg_peak_of_the_cations": 0.338, "barriers_ev": {"electrons": 2.539, "holes": 0.684}, "r2scan_gap_at_one_k_point_ev": 0.885, "largest_force_left_ev_angstrom": 0.26, "structure_from_learned_potential": {"lattice_angstrom": [[9.228, 5.328, 0.0], [-9.228, 5.328, 0.0], [0.0, 0.0, 49.082]], "sites_fractional": [["Si", 0.0038, 0.5027, 0.5593], ["Si", 0.1667, 0.836, 0.5575], ["Si", 0.002, 0.9998, 0.5595], ["Si", 0.1684, 0.3375, 0.5586], ["Si", 0.3267, 0.6642, 0.5598], ["Si", 0.3317, 0.17, 0.5565], ["Si", 0.4998, 0.5025, 0.5575], ["Si", 0.6659, 0.8364, 0.5599], ["Si", 0.4928, 0.0017, 0.5589], ["Si", 0.6666, 0.3364, 0.5566], ["Si", 0.8331, 0.6683, 0.5561], ["Si", 0.8309, 0.1592, 0.5602], ["C", 0.1657, 0.6688, 0.5454], ["C", 0.3312, 0.0025, 0.5443], ["C", 0.1655, 0.1699, 0.5457], ["C", 0.3341, 0.5025, 0.5456], ["C", 0.4967, 0.8344, 0.5476], ["C", 0.4997, 0.3357, 0.5448], ["C", 0.6654, 0.67, 0.5455], ["C", 0.8332, 0.9983, 0.546], ["C", 0.6656, 0.1662, 0.5472], ["C", 0.8358, 0.5011, 0.5453], ["C", 0.9999, 0.8335, 0.5453], ["C", 0.997, 0.3313, 0.547], ["Si", 0.1665, 0.667, 0.5071], ["Si", 0.333, 0.0001, 0.5064], ["Si", 0.166, 0.1673, 0.5071], ["Si", 0.3335, 0.5005, 0.5071], ["Si", 0.4991, 0.8333, 0.5079], ["Si", 0.4997, 0.3337, 0.5064], ["Si", 0.6662, 0.6679, 0.5069], ["Si", 0.8334, 0.9997, 0.5074], ["Si", 0.6666, 0.1662, 0.5074], ["Si", 0.8345, 0.5002, 0.5067], ["Si", 0.0, 0.8335, 0.5068], ["Si", 0.999, 0.3324, 0.5077], ["C", 0.1667, 0.5, 0.4943], ["C", 0.3333, 0.8333, 0.4943], ["C", 0.1667, 1.0, 0.4943], ["C", 0.3333, 0.3333, 0.4943], ["C", 0.5, 0.6667, 0.4943], ["C", 0.5, 0.1667, 0.4943], ["C", 0.6667, 0.5, 0.4943], ["C", 0.8333, 0.8333, 0.4943], ["C", 0.6667, 1.0, 0.4943], ["C", 0.8333, 0.3333, 0.4943], ["C", 0.0, 0.6667, 0.4943], ["C", 0.0, 0.1667, 0.4943], ["Si", 0.1667, 0.5, 0.4557], ["Si", 0.3333, 0.8333, 0.4557], ["Si", 0.1667, 1.0, 0.4557], ["Si", 0.3333, 0.3333, 0.4557], ["Si", 0.5, 0.6667, 0.4557], ["Si", 0.5, 0.1667, 0.4557], ["Si", 0.6667, 0.5, 0.4557], ["Si", 0.8333, 0.8333, 0.4557], ["Si", 0.6667, 1.0, 0.4557], ["Si", 0.8333, 0.3333, 0.4557], ["Si", 0.0, 0.6667, 0.4557], ["Si", 0.0, 0.1667, 0.4557], ["C", 0.1667, 0.6667, 0.4429], ["C", 0.3333, 0.0, 0.4429], ["C", 0.1667, 0.1667, 0.4429], ["C", 0.3333, 0.5, 0.4429], ["C", 0.5, 0.8333, 0.4429], ["C", 0.5, 0.3333, 0.4429], ["C", 0.6667, 0.6667, 0.4429], ["C", 0.8333, 0.0, 0.4429], ["C", 0.6667, 0.1667, 0.4429], ["C", 0.8333, 0.5, 0.4429], ["C", 0.0, 0.8333, 0.4429], ["C", 0.0, 0.3333, 0.4429], ["Si", 0.1667, 0.6667, 0.4044], ["Si", 0.3333, 0.0, 0.4044], ["Si", 0.1667, 0.1667, 0.4044], ["Si", 0.3333, 0.5, 0.4044], ["Si", 0.5, 0.8333, 0.4044], ["Si", 0.5, 0.3333, 0.4044], ["Si", 0.6667, 0.6667, 0.4044], ["Si", 0.8333, 0.0, 0.4044], ["Si", 0.6667, 0.1667, 0.4044], ["Si", 0.8333, 0.5, 0.4044], ["Si", 0.0, 0.8333, 0.4044], ["Si", 0.0, 0.3333, 0.4044], ["C", 1.0, 0.5, 0.3917], ["C", 0.1667, 0.8333, 0.3917], ["C", 0.0, 0.0, 0.3917], ["C", 0.1667, 0.3333, 0.3917], ["C", 0.3333, 0.6667, 0.3917], ["C", 0.3333, 0.1667, 0.3917], ["C", 0.5, 0.5, 0.3917], ["C", 0.6667, 0.8333, 0.3917], ["C", 0.5, 1.0, 0.3917], ["C", 0.6667, 0.3333, 0.3917], ["C", 0.8333, 0.6667, 0.3917], ["C", 0.8333, 0.1667, 0.3917], ["Si", 1.0, 0.5, 0.3531], ["Si", 0.1667, 0.8333, 0.3531], ["Si", 0.0, 0.0, 0.3531], ["Si", 0.1667, 0.3333, 0.3531], ["Si", 0.3333, 0.6667, 0.3531], ["Si", 0.3333, 0.1667, 0.3531], ["Si", 0.5, 0.5, 0.3531], ["Si", 0.6667, 0.8333, 0.3531], ["Si", 0.5, 1.0, 0.3531], ["Si", 0.6667, 0.3333, 0.3531], ["Si", 0.8333, 0.6667, 0.3531], ["Si", 0.8333, 0.1667, 0.3531], ["C", 0.1667, 0.6667, 0.3403], ["C", 0.3333, 0.0, 0.3403], ["C", 0.1667, 0.1667, 0.3403], ["C", 0.3333, 0.5, 0.3403], ["C", 0.5, 0.8333, 0.3403], ["C", 0.5, 0.3333, 0.3403], ["C", 0.6667, 0.6667, 0.3403], ["C", 0.8333, 0.0, 0.3403], ["C", 0.6667, 0.1667, 0.3403], ["C", 0.8333, 0.5, 0.3403], ["C", 0.0, 0.8333, 0.3403], ["C", 0.0, 0.3333, 0.3403], ["H", 0.1667, 0.6667, 0.3185], ["H", 0.3333, 0.0, 0.3185], ["H", 0.1667, 0.1667, 0.3185], ["H", 0.3333, 0.5, 0.3185], ["H", 0.5, 0.8333, 0.3185], ["H", 0.5, 0.3333, 0.3185], ["H", 0.6667, 0.6667, 0.3185], ["H", 0.8333, 0.0, 0.3185], ["H", 0.6667, 0.1667, 0.3185], ["H", 0.8333, 0.5, 0.3185], ["H", 0.0, 0.8333, 0.3185], ["H", 0.0, 0.3333, 0.3185], ["Si", 0.9995, 0.5007, 0.0008], ["Si", 0.1687, 0.8405, 0.9992], ["Si", 0.0056, 0.0017, 0.9997], ["Si", 0.1675, 0.3342, 0.0022], ["Si", 0.3332, 0.6647, 0.0012], ["Si", 0.3346, 0.167, 0.0009], ["Si", 0.4962, 0.5004, 0.0001], ["Si", 0.6659, 0.8329, 0.0065], ["Si", 0.4992, 0.9998, 0.9977], ["Si", 0.6723, 0.3349, 0.0001], ["Si", 0.8333, 0.6665, 0.998], ["Si", 0.8345, 0.1721, 0.9997], ["C", 0.1679, 0.6708, 0.0114], ["C", 0.3353, 0.0012, 0.0131], ["C", 0.1675, 0.1675, 0.0137], ["C", 0.3336, 0.5005, 0.0145], ["C", 0.4994, 0.8333, 0.0128], ["C", 0.5033, 0.3362, 0.0114], ["C", 0.6653, 0.6656, 0.0125], ["C", 0.8355, 0.0023, 0.0106], ["C", 0.6663, 0.1656, 0.0125], ["C", 0.8344, 0.5023, 0.0133], ["C", 0.9997, 0.8338, 0.0123], ["C", 0.0006, 0.334, 0.0137], ["Si", 0.1665, 0.6677, 0.051], ["Si", 0.3337, 0.0002, 0.0512], ["Si", 0.1669, 0.1663, 0.0518], ["Si", 0.3334, 0.4999, 0.0522], ["Si", 0.4994, 0.8334, 0.0519], ["Si", 0.5007, 0.3337, 0.051], ["Si", 0.6662, 0.6657, 0.0518], ["Si", 0.8344, 0.0011, 0.0515], ["Si", 0.6663, 0.1668, 0.051], ["Si", 0.8337, 0.5005, 0.0513], ["Si", 0.0005, 0.8332, 0.0509], ["Si", 0.9996, 0.3336, 0.0518], ["C", 0.1667, 0.5, 0.064], ["C", 0.3333, 0.8333, 0.064], ["C", 0.1667, 1.0, 0.064], ["C", 0.3333, 0.3333, 0.064], ["C", 0.5, 0.6667, 0.064], ["C", 0.5, 0.1667, 0.064], ["C", 0.6667, 0.5, 0.064], ["C", 0.8333, 0.8333, 0.064], ["C", 0.6667, 1.0, 0.064], ["C", 0.8333, 0.3333, 0.064], ["C", 0.0, 0.6667, 0.064], ["C", 0.0, 0.1667, 0.064], ["Si", 0.1667, 0.5, 0.1026], ["Si", 0.3333, 0.8333, 0.1026], ["Si", 0.1667, 1.0, 0.1026], ["Si", 0.3333, 0.3333, 0.1026], ["Si", 0.5, 0.6667, 0.1026], ["Si", 0.5, 0.1667, 0.1026], ["Si", 0.6667, 0.5, 0.1026], ["Si", 0.8333, 0.8333, 0.1026], ["Si", 0.6667, 1.0, 0.1026], ["Si", 0.8333, 0.3333, 0.1026], ["Si", 0.0, 0.6667, 0.1026], ["Si", 0.0, 0.1667, 0.1026], ["C", 0.1667, 0.6667, 0.1154], ["C", 0.3333, 0.0, 0.1154], ["C", 0.1667, 0.1667, 0.1154], ["C", 0.3333, 0.5, 0.1154], ["C", 0.5, 0.8333, 0.1154], ["C", 0.5, 0.3333, 0.1154], ["C", 0.6667, 0.6667, 0.1154], ["C", 0.8333, 0.0, 0.1154], ["C", 0.6667, 0.1667, 0.1154], ["C", 0.8333, 0.5, 0.1154], ["C", 0.0, 0.8333, 0.1154], ["C", 0.0, 0.3333, 0.1154], ["Si", 0.1667, 0.6667, 0.1539], ["Si", 0.3333, 0.0, 0.1539], ["Si", 0.1667, 0.1667, 0.1539], ["Si", 0.3333, 0.5, 0.1539], ["Si", 0.5, 0.8333, 0.1539], ["Si", 0.5, 0.3333, 0.1539], ["Si", 0.6667, 0.6667, 0.1539], ["Si", 0.8333, 0.0, 0.1539], ["Si", 0.6667, 0.1667, 0.1539], ["Si", 0.8333, 0.5, 0.1539], ["Si", 0.0, 0.8333, 0.1539], ["Si", 0.0, 0.3333, 0.1539], ["C", 1.0, 0.5, 0.1666], ["C", 0.1667, 0.8333, 0.1666], ["C", 0.0, 0.0, 0.1666], ["C", 0.1667, 0.3333, 0.1666], ["C", 0.3333, 0.6667, 0.1666], ["C", 0.3333, 0.1667, 0.1666], ["C", 0.5, 0.5, 0.1666], ["C", 0.6667, 0.8333, 0.1666], ["C", 0.5, 1.0, 0.1666], ["C", 0.6667, 0.3333, 0.1666], ["C", 0.8333, 0.6667, 0.1666], ["C", 0.8333, 0.1667, 0.1666], ["Si", 1.0, 0.5, 0.2052], ["Si", 0.1667, 0.8333, 0.2052], ["Si", 0.0, 0.0, 0.2052], ["Si", 0.1667, 0.3333, 0.2052], ["Si", 0.3333, 0.6667, 0.2052], ["Si", 0.3333, 0.1667, 0.2052], ["Si", 0.5, 0.5, 0.2052], ["Si", 0.6667, 0.8333, 0.2052], ["Si", 0.5, 1.0, 0.2052], ["Si", 0.6667, 0.3333, 0.2052], ["Si", 0.8333, 0.6667, 0.2052], ["Si", 0.8333, 0.1667, 0.2052], ["C", 0.1667, 0.6667, 0.218], ["C", 0.3333, 0.0, 0.218], ["C", 0.1667, 0.1667, 0.218], ["C", 0.3333, 0.5, 0.218], ["C", 0.5, 0.8333, 0.218], ["C", 0.5, 0.3333, 0.218], ["C", 0.6667, 0.6667, 0.218], ["C", 0.8333, 0.0, 0.218], ["C", 0.6667, 0.1667, 0.218], ["C", 0.8333, 0.5, 0.218], ["C", 0.0, 0.8333, 0.218], ["C", 0.0, 0.3333, 0.218], ["H", 0.1667, 0.6667, 0.2398], ["H", 0.3333, 0.0, 0.2398], ["H", 0.1667, 0.1667, 0.2398], ["H", 0.3333, 0.5, 0.2398], ["H", 0.5, 0.8333, 0.2398], ["H", 0.5, 0.3333, 0.2398], ["H", 0.6667, 0.6667, 0.2398], ["H", 0.8333, 0.0, 0.2398], ["H", 0.6667, 0.1667, 0.2398], ["H", 0.8333, 0.5, 0.2398], ["H", 0.0, 0.8333, 0.2398], ["H", 0.0, 0.3333, 0.2398], ["O", 0.7248, 0.4138, 0.7264], ["Sr", 0.5516, 0.523, 0.7383], ["O", 0.5514, 0.3498, 0.6844], ["O", 0.9464, 0.0479, 0.836], ["Sr", 0.6634, 0.4952, 0.9305], ["O", 0.7526, 0.6791, 0.7672], ["Sr", 0.6212, 0.9732, 0.7625], ["O", 0.418, 0.8805, 0.688], ["O", 0.6672, 0.3611, 0.5901], ["O", 0.8789, 0.9582, 0.7834], ["O", 0.8945, 0.0496, 0.8876], ["O", 0.8151, 0.6502, 0.5898], ["Sr", 0.9434, 0.4889, 0.8796], ["O", 0.8126, 0.1283, 0.5937], ["O", 0.8574, 0.9665, 0.6354], ["Si", 0.7188, 0.4175, 0.6922], ["Sr", 0.3409, 0.0816, 0.6926], ["O", 0.1936, 0.5682, 0.7675], ["Si", 0.8453, 0.3409, 0.9532], ["Si", 0.2396, 0.3283, 0.7017], ["O", 0.4647, 0.0102, 0.5924], ["O", 0.048, 0.8731, 0.6924], ["O", 0.6, 0.623, 0.8552], ["Sr", 0.0714, 0.2179, 0.92], ["O", 0.3862, 0.817, 0.7934], ["Si", 0.6699, 0.5079, 0.6026], ["O", 0.2977, 0.6402, 0.5923], ["Sr", 0.4969, 0.795, 0.8391], ["Sr", 0.3669, 0.8151, 0.6416], ["O", 0.292, 0.4868, 0.923], ["O", 0.6334, 0.3927, 0.8449], ["O", 0.173, 0.8693, 0.9654], ["O", 0.7651, 0.2715, 0.7652], ["Sr", 0.3378, 0.8132, 0.9288], ["O", 0.3301, 0.1617, 0.5903], ["Si", 0.8744, 0.0646, 0.8077], ["O", 0.3338, 0.6444, 0.9679], ["O", 0.395, 0.9124, 0.8815], ["Sr", 0.3018, 0.6658, 0.717], ["O", 0.8498, 0.3542, 0.9217], ["O", 0.1178, 0.3736, 0.7084], ["O", 0.7864, 0.3249, 0.6784], ["Sr", 0.7606, 0.2815, 0.628], ["O", 0.2325, 0.2624, 0.6711], ["Si", 0.1778, 0.0181, 0.9528], ["O", 0.1833, 0.862, 0.5912], ["Sr", 0.9479, 0.5699, 0.7596], ["O", 0.5057, 0.3891, 0.8918], ["Sr", 0.6728, 0.0525, 0.6914], ["Sr", 0.0523, 0.4624, 0.6715], ["Si", 0.36, 0.6663, 0.7792], ["O", 0.6974, 0.336, 0.9667], ["O", 0.2257, 0.2079, 0.7237], ["O", 0.9323, 0.2806, 0.855], ["Sr", 0.9609, 0.8015, 0.6289], ["O", 0.8136, 0.6592, 0.9663], ["O", 0.7787, 0.5822, 0.886], ["Si", 0.6223, 0.4944, 0.869], ["O", 0.8653, 0.7536, 0.8168], ["O", 0.4722, 0.501, 0.9665], ["Sr", 0.9855, 0.2738, 0.7492], ["O", 0.3971, 0.5814, 0.8032], ["O", 0.562, 0.343, 0.7695], ["O", 0.0323, 0.0157, 0.9665], ["O", 0.1495, 0.24, 0.8702], ["O", 0.0129, 0.3477, 0.6291], ["Si", 0.7446, 0.9813, 0.616], ["Si", 0.3216, 0.4952, 0.9539], ["O", 0.5384, 0.1276, 0.7323], ["Sr", 0.098, 0.172, 0.6288], ["O", 0.0121, 0.994, 0.5917], ["O", 0.0314, 0.8337, 0.7712], ["O", 0.3884, 0.4916, 0.7019], ["Sr", 0.8895, 0.8266, 0.8647], ["O", 0.1806, 0.3591, 0.592], ["Si", 0.8812, 0.8031, 0.7856], ["O", 0.9705, 0.2277, 0.7972], ["Si", 0.6336, 0.2765, 0.749], ["O", 0.9659, 0.5226, 0.809], ["Si", 0.1535, 0.4813, 0.6108], ["O", 0.063, 0.6887, 0.6586], ["O", 0.0235, 0.5077, 0.5926], ["Si", 0.3199, 0.0164, 0.6038], ["O", 0.0586, 0.6374, 0.7121], ["Sr", 0.1394, 0.7792, 0.8116], ["O", 0.1848, 0.3509, 0.9688], ["O", 0.6874, 0.5124, 0.6341], ["Si", 0.9778, 0.1596, 0.8626], ["Si", 0.229, 0.8005, 0.8719], ["O", 0.8149, 0.0454, 0.7279], ["O", 0.6665, 0.8456, 0.5936], ["Sr", 0.9927, 0.9709, 0.731], ["Sr", 0.3202, 0.1499, 0.8771], ["O", 0.4898, 0.978, 0.966], ["O", 0.3188, 0.1554, 0.9679], ["O", 0.8465, 0.197, 0.9664], ["O", 0.1356, 0.7102, 0.8983], ["Sr", 0.764, 0.2916, 0.8164], ["O", 0.706, 0.0169, 0.8125], ["O", 0.2281, 0.6839, 0.8495], ["O", 0.3007, 0.014, 0.6357], ["O", 0.1569, 0.8898, 0.8574], ["Sr", 0.6042, 0.5308, 0.808], ["Sr", 0.4569, 0.4722, 0.6553], ["O", 0.8209, 0.5961, 0.6876], ["O", 0.6393, 0.0086, 0.6359], ["O", 0.2609, 0.5474, 0.6382], ["O", 0.9852, 0.4816, 0.9678], ["Sr", 0.1386, 0.4475, 0.8217], ["Si", 0.0044, 0.7061, 0.6884], ["O", 0.1862, 0.048, 0.9215], ["O", 0.4726, 0.7069, 0.7534], ["O", 0.5223, 0.5026, 0.5913]]}, "structure_after_r2scan": {"lattice_angstrom": [[9.228, 5.328, 0.0], [-9.228, 5.328, 0.0], [0.0, 0.0, 49.082]], "sites_fractional": [["Si", 0.0034, 0.5009, 0.5593], ["Si", 0.1657, 0.8337, 0.5571], ["Si", 0.0019, 0.9984, 0.5594], ["Si", 0.1682, 0.3359, 0.5583], ["Si", 0.3267, 0.6628, 0.5594], ["Si", 0.3313, 0.1674, 0.5569], ["Si", 0.4993, 0.5009, 0.5574], ["Si", 0.6661, 0.8359, 0.5596], ["Si", 0.4928, 0.9993, 0.5587], ["Si", 0.666, 0.3352, 0.5571], ["Si", 0.8317, 0.6661, 0.5568], ["Si", 0.8327, 0.1592, 0.5598], ["C", 0.1653, 0.6672, 0.5452], ["C", 0.3312, 0.0008, 0.5442], ["C", 0.1659, 0.1685, 0.5456], ["C", 0.334, 0.5012, 0.5454], ["C", 0.4968, 0.8328, 0.5473], ["C", 0.499, 0.3336, 0.5449], ["C", 0.6654, 0.6691, 0.5456], ["C", 0.8334, 0.9974, 0.5458], ["C", 0.6658, 0.1655, 0.5474], ["C", 0.8351, 0.4997, 0.5455], ["C", 0.9984, 0.8312, 0.5453], ["C", 0.9974, 0.3306, 0.5465], ["Si", 0.1663, 0.6667, 0.5071], ["Si", 0.3329, 0.9999, 0.5065], ["Si", 0.1661, 0.1671, 0.5072], ["Si", 0.3337, 0.5004, 0.5071], ["Si", 0.499, 0.8329, 0.5079], ["Si", 0.4994, 0.3332, 0.5067], ["Si", 0.6664, 0.6678, 0.5071], ["Si", 0.8335, 0.9995, 0.5075], ["Si", 0.6667, 0.1662, 0.5077], ["Si", 0.8345, 0.5001, 0.507], ["Si", 0.9995, 0.8328, 0.507], ["Si", 0.999, 0.3322, 0.5077], ["C", 0.1667, 0.5, 0.4943], ["C", 0.3333, 0.8333, 0.4943], ["C", 0.1667, 1.0, 0.4943], ["C", 0.3333, 0.3333, 0.4943], ["C", 0.5, 0.6667, 0.4943], ["C", 0.5, 0.1667, 0.4943], ["C", 0.6667, 0.5, 0.4943], ["C", 0.8333, 0.8333, 0.4943], ["C", 0.6667, 1.0, 0.4943], ["C", 0.8333, 0.3333, 0.4943], ["C", 0.0, 0.6667, 0.4943], ["C", 0.0, 0.1667, 0.4943], ["Si", 0.1667, 0.5, 0.4557], ["Si", 0.3333, 0.8333, 0.4557], ["Si", 0.1667, 1.0, 0.4557], ["Si", 0.3333, 0.3333, 0.4557], ["Si", 0.5, 0.6667, 0.4557], ["Si", 0.5, 0.1667, 0.4557], ["Si", 0.6667, 0.5, 0.4557], ["Si", 0.8333, 0.8333, 0.4557], ["Si", 0.6667, 1.0, 0.4557], ["Si", 0.8333, 0.3333, 0.4557], ["Si", 0.0, 0.6667, 0.4557], ["Si", 0.0, 0.1667, 0.4557], ["C", 0.1667, 0.6667, 0.4429], ["C", 0.3333, 0.0, 0.4429], ["C", 0.1667, 0.1667, 0.4429], ["C", 0.3333, 0.5, 0.4429], ["C", 0.5, 0.8333, 0.4429], ["C", 0.5, 0.3333, 0.4429], ["C", 0.6667, 0.6667, 0.4429], ["C", 0.8333, 0.0, 0.4429], ["C", 0.6667, 0.1667, 0.4429], ["C", 0.8333, 0.5, 0.4429], ["C", 0.0, 0.8333, 0.4429], ["C", 0.0, 0.3333, 0.4429], ["Si", 0.1667, 0.6667, 0.4044], ["Si", 0.3333, 0.0, 0.4044], ["Si", 0.1667, 0.1667, 0.4044], ["Si", 0.3333, 0.5, 0.4044], ["Si", 0.5, 0.8333, 0.4044], ["Si", 0.5, 0.3333, 0.4044], ["Si", 0.6667, 0.6667, 0.4044], ["Si", 0.8333, 0.0, 0.4044], ["Si", 0.6667, 0.1667, 0.4044], ["Si", 0.8333, 0.5, 0.4044], ["Si", 0.0, 0.8333, 0.4044], ["Si", 0.0, 0.3333, 0.4044], ["C", 1.0, 0.5, 0.3917], ["C", 0.1667, 0.8333, 0.3917], ["C", 0.0, 0.0, 0.3917], ["C", 0.1667, 0.3333, 0.3917], ["C", 0.3333, 0.6667, 0.3917], ["C", 0.3333, 0.1667, 0.3917], ["C", 0.5, 0.5, 0.3917], ["C", 0.6667, 0.8333, 0.3917], ["C", 0.5, 1.0, 0.3917], ["C", 0.6667, 0.3333, 0.3917], ["C", 0.8333, 0.6667, 0.3917], ["C", 0.8333, 0.1667, 0.3917], ["Si", 1.0, 0.5, 0.3531], ["Si", 0.1667, 0.8333, 0.3531], ["Si", 0.0, 0.0, 0.3531], ["Si", 0.1667, 0.3333, 0.3531], ["Si", 0.3333, 0.6667, 0.3531], ["Si", 0.3333, 0.1667, 0.3531], ["Si", 0.5, 0.5, 0.3531], ["Si", 0.6667, 0.8333, 0.3531], ["Si", 0.5, 1.0, 0.3531], ["Si", 0.6667, 0.3333, 0.3531], ["Si", 0.8333, 0.6667, 0.3531], ["Si", 0.8333, 0.1667, 0.3531], ["C", 0.1667, 0.6667, 0.3403], ["C", 0.3333, 0.0, 0.3403], ["C", 0.1667, 0.1667, 0.3403], ["C", 0.3333, 0.5, 0.3403], ["C", 0.5, 0.8333, 0.3403], ["C", 0.5, 0.3333, 0.3403], ["C", 0.6667, 0.6667, 0.3403], ["C", 0.8333, 0.0, 0.3403], ["C", 0.6667, 0.1667, 0.3403], ["C", 0.8333, 0.5, 0.3403], ["C", 0.0, 0.8333, 0.3403], ["C", 0.0, 0.3333, 0.3403], ["H", 0.1667, 0.6667, 0.3185], ["H", 0.3333, 0.0, 0.3185], ["H", 0.1667, 0.1667, 0.3185], ["H", 0.3333, 0.5, 0.3185], ["H", 0.5, 0.8333, 0.3185], ["H", 0.5, 0.3333, 0.3185], ["H", 0.6667, 0.6667, 0.3185], ["H", 0.8333, 0.0, 0.3185], ["H", 0.6667, 0.1667, 0.3185], ["H", 0.8333, 0.5, 0.3185], ["H", 0.0, 0.8333, 0.3185], ["H", 0.0, 0.3333, 0.3185], ["Si", 0.9975, 0.498, 0.0002], ["Si", 0.1683, 0.8372, 0.9997], ["Si", 0.0067, 0.9996, 0.9986], ["Si", 0.1682, 0.3344, 0.0009], ["Si", 0.3333, 0.6648, 0.001], ["Si", 0.3337, 0.1654, 0.0004], ["Si", 0.4974, 0.5004, 0.0003], ["Si", 0.6661, 0.8324, 0.0061], ["Si", 0.499, 0.999, 0.9977], ["Si", 0.6707, 0.3332, 0.0005], ["Si", 0.8321, 0.6644, 0.9976], ["Si", 0.8332, 0.1706, 0.9993], ["C", 0.1667, 0.6678, 0.0115], ["C", 0.3349, 0.0003, 0.0132], ["C", 0.167, 0.1674, 0.013], ["C", 0.3335, 0.5001, 0.0142], ["C", 0.4996, 0.8327, 0.0129], ["C", 0.5019, 0.3346, 0.0116], ["C", 0.6659, 0.6656, 0.0127], ["C", 0.8365, 0.0015, 0.0102], ["C", 0.6657, 0.1642, 0.0128], ["C", 0.834, 0.501, 0.0133], ["C", 0.999, 0.8319, 0.0122], ["C", 0.0011, 0.3328, 0.0131], ["Si", 0.166, 0.6668, 0.0508], ["Si", 0.3338, 0.0003, 0.0511], ["Si", 0.1666, 0.1663, 0.0512], ["Si", 0.333, 0.4996, 0.0518], ["Si", 0.4994, 0.8332, 0.0518], ["Si", 0.5001, 0.3332, 0.0509], ["Si", 0.6663, 0.6658, 0.0517], ["Si", 0.8346, 0.0009, 0.0513], ["Si", 0.6662, 0.1664, 0.0509], ["Si", 0.8339, 0.5005, 0.0511], ["Si", 0.0001, 0.8329, 0.0506], ["Si", 0.9999, 0.3334, 0.0512], ["C", 0.1667, 0.5, 0.064], ["C", 0.3333, 0.8333, 0.064], ["C", 0.1667, 1.0, 0.064], ["C", 0.3333, 0.3333, 0.064], ["C", 0.5, 0.6667, 0.064], ["C", 0.5, 0.1667, 0.064], ["C", 0.6667, 0.5, 0.064], ["C", 0.8333, 0.8333, 0.064], ["C", 0.6667, 1.0, 0.064], ["C", 0.8333, 0.3333, 0.064], ["C", 0.0, 0.6667, 0.064], ["C", 0.0, 0.1667, 0.064], ["Si", 0.1667, 0.5, 0.1026], ["Si", 0.3333, 0.8333, 0.1026], ["Si", 0.1667, 1.0, 0.1026], ["Si", 0.3333, 0.3333, 0.1026], ["Si", 0.5, 0.6667, 0.1026], ["Si", 0.5, 0.1667, 0.1026], ["Si", 0.6667, 0.5, 0.1026], ["Si", 0.8333, 0.8333, 0.1026], ["Si", 0.6667, 1.0, 0.1026], ["Si", 0.8333, 0.3333, 0.1026], ["Si", 0.0, 0.6667, 0.1026], ["Si", 0.0, 0.1667, 0.1026], ["C", 0.1667, 0.6667, 0.1154], ["C", 0.3333, 0.0, 0.1154], ["C", 0.1667, 0.1667, 0.1154], ["C", 0.3333, 0.5, 0.1154], ["C", 0.5, 0.8333, 0.1154], ["C", 0.5, 0.3333, 0.1154], ["C", 0.6667, 0.6667, 0.1154], ["C", 0.8333, 0.0, 0.1154], ["C", 0.6667, 0.1667, 0.1154], ["C", 0.8333, 0.5, 0.1154], ["C", 0.0, 0.8333, 0.1154], ["C", 0.0, 0.3333, 0.1154], ["Si", 0.1667, 0.6667, 0.1539], ["Si", 0.3333, 0.0, 0.1539], ["Si", 0.1667, 0.1667, 0.1539], ["Si", 0.3333, 0.5, 0.1539], ["Si", 0.5, 0.8333, 0.1539], ["Si", 0.5, 0.3333, 0.1539], ["Si", 0.6667, 0.6667, 0.1539], ["Si", 0.8333, 0.0, 0.1539], ["Si", 0.6667, 0.1667, 0.1539], ["Si", 0.8333, 0.5, 0.1539], ["Si", 0.0, 0.8333, 0.1539], ["Si", 0.0, 0.3333, 0.1539], ["C", 1.0, 0.5, 0.1666], ["C", 0.1667, 0.8333, 0.1666], ["C", 0.0, 0.0, 0.1666], ["C", 0.1667, 0.3333, 0.1666], ["C", 0.3333, 0.6667, 0.1666], ["C", 0.3333, 0.1667, 0.1666], ["C", 0.5, 0.5, 0.1666], ["C", 0.6667, 0.8333, 0.1666], ["C", 0.5, 1.0, 0.1666], ["C", 0.6667, 0.3333, 0.1666], ["C", 0.8333, 0.6667, 0.1666], ["C", 0.8333, 0.1667, 0.1666], ["Si", 1.0, 0.5, 0.2052], ["Si", 0.1667, 0.8333, 0.2052], ["Si", 0.0, 0.0, 0.2052], ["Si", 0.1667, 0.3333, 0.2052], ["Si", 0.3333, 0.6667, 0.2052], ["Si", 0.3333, 0.1667, 0.2052], ["Si", 0.5, 0.5, 0.2052], ["Si", 0.6667, 0.8333, 0.2052], ["Si", 0.5, 1.0, 0.2052], ["Si", 0.6667, 0.3333, 0.2052], ["Si", 0.8333, 0.6667, 0.2052], ["Si", 0.8333, 0.1667, 0.2052], ["C", 0.1667, 0.6667, 0.218], ["C", 0.3333, 0.0, 0.218], ["C", 0.1667, 0.1667, 0.218], ["C", 0.3333, 0.5, 0.218], ["C", 0.5, 0.8333, 0.218], ["C", 0.5, 0.3333, 0.218], ["C", 0.6667, 0.6667, 0.218], ["C", 0.8333, 0.0, 0.218], ["C", 0.6667, 0.1667, 0.218], ["C", 0.8333, 0.5, 0.218], ["C", 0.0, 0.8333, 0.218], ["C", 0.0, 0.3333, 0.218], ["H", 0.1667, 0.6667, 0.2398], ["H", 0.3333, 0.0, 0.2398], ["H", 0.1667, 0.1667, 0.2398], ["H", 0.3333, 0.5, 0.2398], ["H", 0.5, 0.8333, 0.2398], ["H", 0.5, 0.3333, 0.2398], ["H", 0.6667, 0.6667, 0.2398], ["H", 0.8333, 0.0, 0.2398], ["H", 0.6667, 0.1667, 0.2398], ["H", 0.8333, 0.5, 0.2398], ["H", 0.0, 0.8333, 0.2398], ["H", 0.0, 0.3333, 0.2398], ["O", 0.7269, 0.3802, 0.7282], ["Sr", 0.4937, 0.4568, 0.7378], ["O", 0.5494, 0.3716, 0.6916], ["O", 0.9323, 0.0028, 0.8357], ["Sr", 0.6582, 0.4782, 0.9302], ["O", 0.7257, 0.6197, 0.7681], ["Sr", 0.614, 0.9379, 0.763], ["O", 0.4328, 0.876, 0.6846], ["O", 0.6654, 0.3598, 0.5907], ["O", 0.8489, 0.9012, 0.784], ["O", 0.9572, 0.0422, 0.8882], ["O", 0.8115, 0.6462, 0.5905], ["Sr", 0.9327, 0.4528, 0.8792], ["O", 0.8221, 0.1312, 0.5933], ["O", 0.8595, 0.9614, 0.6349], ["Si", 0.7167, 0.4154, 0.6954], ["Sr", 0.3382, 0.0601, 0.6911], ["O", 0.1808, 0.5248, 0.7652], ["Si", 0.8372, 0.3347, 0.9531], ["Si", 0.1967, 0.2756, 0.6986], ["O", 0.4629, 0.0021, 0.5921], ["O", 0.0664, 0.8593, 0.6958], ["O", 0.5581, 0.5621, 0.8535], ["Sr", 0.1961, 0.2496, 0.9079], ["O", 0.371, 0.7694, 0.7922], ["Si", 0.6643, 0.5047, 0.6035], ["O", 0.2974, 0.6385, 0.5919], ["Sr", 0.485, 0.7417, 0.8369], ["Sr", 0.3925, 0.8152, 0.6384], ["O", 0.3237, 0.5056, 0.9224], ["O", 0.5844, 0.3235, 0.8466], ["O", 0.1734, 0.8599, 0.9661], ["O", 0.7453, 0.229, 0.7668], ["Sr", 0.3305, 0.8199, 0.9285], ["O", 0.3299, 0.1546, 0.5906], ["Si", 0.8598, 0.0182, 0.8073], ["O", 0.3347, 0.6483, 0.9675], ["O", 0.3874, 0.8862, 0.8791], ["Sr", 0.3153, 0.6858, 0.7163], ["O", 0.8242, 0.3512, 0.9219], ["O", 0.0309, 0.2446, 0.6974], ["O", 0.7747, 0.326, 0.6776], ["Sr", 0.7722, 0.2909, 0.6284], ["O", 0.2438, 0.2271, 0.6701], ["Si", 0.1809, 0.0075, 0.9524], ["O", 0.1813, 0.8568, 0.5908], ["Sr", 0.9328, 0.5321, 0.7592], ["O", 0.471, 0.3462, 0.8932], ["Sr", 0.6931, 0.0538, 0.6913], ["Sr", 0.0668, 0.454, 0.6733], ["Si", 0.3466, 0.6219, 0.7769], ["O", 0.6911, 0.3314, 0.9673], ["O", 0.2157, 0.1939, 0.725], ["O", 0.9356, 0.244, 0.855], ["Sr", 0.9684, 0.7984, 0.6291], ["O", 0.8083, 0.6529, 0.9659], ["O", 0.7504, 0.5359, 0.8834], ["Si", 0.5876, 0.4439, 0.869], ["O", 0.838, 0.7002, 0.8178], ["O", 0.4769, 0.5041, 0.9667], ["Sr", 0.9755, 0.2462, 0.7473], ["O", 0.3851, 0.5326, 0.7996], ["O", 0.5316, 0.2917, 0.7678], ["O", 0.0358, 0.0066, 0.9654], ["O", 0.1746, 0.2237, 0.8578], ["O", 0.0186, 0.3491, 0.6296], ["Si", 0.7518, 0.9846, 0.6154], ["Si", 0.33, 0.5032, 0.9539], ["O", 0.5327, 0.095, 0.7302], ["Sr", 0.0982, 0.17, 0.6286], ["O", 0.0139, 0.9927, 0.5914], ["O", 0.0064, 0.7844, 0.772], ["O", 0.3062, 0.4561, 0.7001], ["Sr", 0.8983, 0.7933, 0.8646], ["O", 0.1795, 0.3562, 0.5915], ["Si", 0.8525, 0.7468, 0.7863], ["O", 0.9598, 0.1779, 0.7951], ["Si", 0.6203, 0.2381, 0.749], ["O", 0.9565, 0.4781, 0.8091], ["Si", 0.1564, 0.4794, 0.6106], ["O", 0.0413, 0.6647, 0.6591], ["O", 0.023, 0.5035, 0.5925], ["Si", 0.3188, 0.0081, 0.6038], ["O", 0.0605, 0.6112, 0.7118], ["Sr", 0.13, 0.7329, 0.8098], ["O", 0.1911, 0.3566, 0.9675], ["O", 0.6753, 0.506, 0.6352], ["Si", 0.9965, 0.1318, 0.8602], ["Si", 0.2227, 0.7632, 0.8701], ["O", 0.8007, 0.0096, 0.7302], ["O", 0.6668, 0.848, 0.5933], ["Sr", 0.9814, 0.941, 0.7333], ["Sr", 0.3488, 0.1064, 0.8679], ["O", 0.4896, 0.9766, 0.966], ["O", 0.3182, 0.151, 0.9673], ["O", 0.8384, 0.1925, 0.9662], ["O", 0.1262, 0.6806, 0.8967], ["Sr", 0.7582, 0.2476, 0.817], ["O", 0.6943, 0.9797, 0.8131], ["O", 0.2239, 0.644, 0.8489], ["O", 0.2992, 0.9978, 0.6357], ["O", 0.1524, 0.8507, 0.854], ["Sr", 0.5785, 0.4718, 0.8072], ["Sr", 0.4478, 0.4658, 0.6582], ["O", 0.8218, 0.5943, 0.6934], ["O", 0.6506, 0.018, 0.635], ["O", 0.268, 0.5429, 0.6376], ["O", 0.9792, 0.4764, 0.9671], ["Sr", 0.1341, 0.4008, 0.8205], ["Si", 0.0035, 0.6889, 0.6901], ["O", 0.2103, 0.0234, 0.9209], ["O", 0.4615, 0.6714, 0.7515], ["O", 0.52, 0.5011, 0.5911]]}, "definitions": "The barrier for holes is the channel's valence edge less the insulator's, and that for electrons is the insulator's conduction edge less the channel's. By our own rule, the glass's valence edge passes over one filled level for every 20 anions, which in oxides usually puts it 0.2 to 0.7 eV under the highest, and with nitrogen can put it further. Its conduction edge passes over up to as many empty levels that are spread over fewer than ten atoms.", "run_times": ["r²SCAN and HSE06 on the channel's crystal (8 atoms): 8 s on 16 vCPUs (Intel Xeon).", "melt, quench and vibrations of the glass with PET-MAD, 6 runs (108 atoms): 1,565 to 3,192 s each on 4 vCPUs (AMD EPYC).", "r²SCAN relaxation of the glass in the DFT code, 6 runs (108 atoms): 127 to 496 s each on 16 vCPUs (AMD EPYC, Intel Xeon).", "levels of the glass in the DFT code, once with HSE06 and twice with dielectric-dependent PBE0, 6 runs (108 atoms): 203 to 370 s each on 16 vCPUs (AMD EPYC, Intel Xeon).", "melt and quench of the insulator on the channel with PET-MAD, 10 runs (281 atoms): 1,185 to 1,636 s each on 16 vCPUs (AMD EPYC).", "r²SCAN relaxation of the stack in the DFT code, 10 runs (377 atoms): 220 to 976 s each on 16 vCPUs (Intel Xeon)."]}